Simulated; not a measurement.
{"formula": "Sr2MgAg3Al4", "space_group": "P-4m2", "property": "orbital make-up of the electronic states", "method": {"name": "r²SCAN, with Löwdin's projections of the states", "program": "our DFT code", "known_error": "In our tests on 61 crystals, our DFT code and VASP agreed within 0.05 eV on a centre and 1 point on a share nine times in ten, but another choice of orbitals often changes a share by 10 to 60% of itself, and typically moves a centre by 0.1 eV, or by 0.3 for an early metal's d and 0.7 for a metal's p."}, "notes": ["Our DFT code projects the states on free atoms' orbitals, made orthogonal by Löwdin's method, and our own script averages over energy, so counts and shares are approximate.", "A shell's centre is the mean energy of the middle 80% of its filled states, over all its element's atoms, and its marks are the means around their 10% and 90% points. Its count includes its share of the bonds, so a formally empty shell has one too.", "Energies are from the Fermi level, and states are counted down to −12 eV, or −17 for Al 3p. A shell may have gaps between its marks, so its centre is a mean and needn't be a level. Weight in a distant band can pull a mark far out, and the centre too.", "Densities of states are of both spins, and are converged to about 5%, except beside narrow peaks and in dips. Those at the Fermi level are averaged over about 0.1 eV, so beside a steep edge they take in its tail.", "The rest of the states lies in shells that aren't named, such as most elements' outer s, or in no orbital, as between the atoms. Most metals' empty p shells aren't projected on, so their neighbours' counts and shares take in part of that weight.", "The empty d shell of Sr is projected on for the shares, and not for the counts.", "The d shell of Sr is wide enough to take in part of the neighbours' states, so its weight at the Fermi level can be too high."], "structure": {"cell": {"a": 4.437, "c": 11.494}, "sites": [["Sr", "2g", 0, 0.5, 0.2574], ["Mg", "1a", 0, 0, 0], ["Ag", "1b", 0.5, 0.5, 0], ["Ag", "2g", 0, 0.5, 0.6272], ["Al", "1c", 0.5, 0.5, 0.5], ["Al", "1d", 0, 0, 0.5], ["Al", "2g", 0, 0.5, 0.8561]], "relaxed_in": "r²SCAN", "starting_structure": "a calculated one from the Alexandria database"}, "values": {"filled_shells": {"Ag 4d": {"electrons_per_atom": 9.8, "centre_eV": -5.38, "lower_mark_eV": -6.1, "upper_mark_eV": -4.5}, "Al 3p": {"electrons_per_atom": 2.7, "centre_eV": -2.09, "lower_mark_eV": -5.7, "upper_mark_eV": -0.3}}, "states_at_the_fermi_level_per_eV_per_atom": 0.51, "mean_states_per_eV_per_atom_in_ranges_from_the_fermi_level": {"−1.5 to 0 eV": 0.49, "−0.3 to 0 eV": 0.54, "0 to 0.3 eV": 0.48, "0 to 1.5 eV": 0.37}, "shares_at_the_fermi_level_percent": {"Al 3p": 58, "Sr 4d": 23, "Ag 4d": 4, "the rest": 14}, "states_at_the_fermi_level_per_eV_per_atom_of_its_element": {"Sr 4d": 0.6, "Ag 4d": 0.068, "Al 3p": 0.75}}, "ground_state": {"method": "r²SCAN", "program": "our DFT code", "energy_above_hull_meV_per_atom": 67, "magnetic_order": "none"}, "notes_on_the_results": {"notes": ["Within 1.5 eV of the Fermi level the density of states, per eV and atom and averaged over about 0.1 eV, is highest (0.61) at −0.50 eV. It stays above half of that from −1.98 to +1.13 eV, which reaches beyond those 1.5 eV. Within 1.5 eV of the Fermi level it is lowest (0.24) at the upper end of that range."]}, "run_times": {"this_property": ["Our DFT code, r²SCAN single point with density of states, 2 runs (10 atoms, 192 k-points, 1,350-point k-mesh for the density of states): 25 to 26 s each on 16 vCPUs (AMD EPYC).", "Of these, the runs added for the analysis of the shells (methods run: r²SCAN) used 6.9 vCPU-minutes.", "Of these, the runs added for the analysis of the Fermi level (methods run: r²SCAN) used 6.7 vCPU-minutes.", "A calculation may also rest on runs that weren't added for it."]}}